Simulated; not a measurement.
{"formula": "CrNi5", "space_group": "P-62m", "property": "magnetic moments under pressure", "method": {"name": "r²SCAN, from cells of slightly less and more volume with the shape and atoms relaxed, at 0 K", "program": "dft", "known_error": "In our tests of r²SCAN on three strongly magnetic metals, the net moment's fall with pressure was within 12% of the measured one in two of them, but three times too small in YFe₂, and in 29 crystals whose d ln m/d ln V was 1 or more, another meta-GGA found no magnetic order in half, and typically differed by a factor of two in the rest."}, "notes": ["The remaining notes are on the crystal's structure and ground state.", "r²SCAN puts the magnetic metals Cr, Fe and Co too low in energy beside many of their compounds, so one that has been made can seem unstable, most of all where that element is among its competing phases.", "r²SCAN can give a metal moments that are too large, or that the real one lacks, and can choose the wrong order."], "caution": "The crystal's structure or ground state is in some doubt; see the notes after the results.", "structure": {"cell": {"a": 4.306, "c": 4.073}, "sites": [["Cr", "1a", 0, 0, 0], ["Ni", "2c", "1/3", "2/3", 0], ["Ni", "3g", 0.3444, 0, 0.5]], "relaxed_in": "r²SCAN", "starting_structure": "a calculated one from the Alexandria database"}, "values": {"log_moment_slope_with_log_volume": 0.9, "hydrostatic_bulk_modulus_GPa": 201}, "ground_state": {"method": "r²SCAN", "program": "dft", "energy_above_hull_meV_per_atom": 63, "magnetic_order": "ferromagnetic"}, "notes_on_the_results": {"notes": ["With 2% less and more volume (steps of 0.02 in ln V), and the shape and atoms relaxed, in the same magnetic order, the pressure changes by +4.20 and −3.83 GPa, which is a bulk modulus of 201 GPa. Each 1% of volume changes a by 0.35% and c by 0.31%.", "The integral of the spin density's size, which is 1.04 μB per atom, changes by −1.95% when squeezed and by +1.63% when stretched, so d ln m/d ln V is 0.90. The net moment changes by −0.094 and +0.075 μB per formula unit.", "The remaining notes are on the crystal's structure and ground state.", "Another structure of this formula, one from Alexandria in space group Cmmm, lies 34 meV per atom below the crystal."]}, "run_times": {"this_property": ["r²SCAN relaxation in a fixed cell, 5 runs (6 atoms, 12×12×12 k-mesh, spin-polarised): from 13 s (1 step) to 49 s (3 steps) on 16 vCPUs (Intel Xeon), summing to 2.2 min."]}}